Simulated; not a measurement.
{"formula": "EuInN", "space_group": "P4/nmm", "property": "Mössbauer parameters", "of": {"nucleus": "151Eu"}, "method": {"name": "r²SCAN", "program": "dft", "known_error": "In our tests its isomer shifts missed 26 measured ones by 1.3 mm/s on average, of a range of 14."}, "notes": ["The parameters are for atoms at rest. Velocities are for the γ ray of 21.54 keV. The coupling is eQVzz, for the ground level's tabulated quadrupole moment Q of +903 mb (Stone, IAEA, INDC(NDS)-0833, 2021).", "The isomer shift is against EuF₃, from the density at the nucleus by a straight line that is fitted to the measured shifts of 26 sites. It spreads the shifts of Eu(II) about half as widely again as they are measured. For Eu(III) it has held only in oxides and a fluoride. Beside Cl and Br, r²SCAN left that ion partly divalent, and its shift 4 mm/s too low. We haven't compared this nucleus's calculated couplings with measured ones.", "Spin–orbit coupling is left out, which can move the gradients at and beside Eu and In. In our tests it moved some heavy elements' by next to nothing, and Bi's in Bi₂Se₃ by over half.", "The gradients are those of the magnetic state, whose order, uneven filling of the orbitals or slight distortion can give a site a gradient or an asymmetry that the structure's symmetry forbids.", "In a metal, Eu that is really trivalent or of intermediate valence can come out too nearly divalent, with a shift that is several mm/s too low.", "The remaining notes are on the crystal's structure and ground state.", "r²SCAN puts Eu's filled 4f levels too high, which narrows the gap of a compound of divalent Eu or closes it, and its volume can be 5% too small. It also binds trivalent Eu too weakly, by about 0.6 eV for each Eu atom beyond its usual error, in our test against measurement.", "r²SCAN can choose the wrong magnetic order in a metal."], "values": {"sites": {"Eu": {"isomer_shift_mm_per_s": -6.7, "quadrupole_coupling_mm_per_s": null}}}, "structure": {"origin_choice": 2, "cell": {"a": 3.798, "c": 7.992}, "sites": [["Eu", "2c", 0.25, 0.25, 0.1468], ["In", "2c", 0.25, 0.25, 0.5812], ["N", "2c", 0.25, 0.25, 0.849]], "relaxed_in": "r²SCAN", "starting_structure": "a calculated one, made by putting other elements into a structure from the Materials Project or the Crystallography Open Database and relaxing it with the learned potential PET-OMat"}, "ground_state": {"method": "r²SCAN", "program": "dft", "energy_above_hull_meV_per_atom": 0, "magnetic_order": "ferromagnetic"}, "notes_on_the_results": {"notes": ["At Eu the calculation gives a quadrupole coupling eQVzz of +7.22 mm/s, from Vzz = +5.74 along c (towards a neighbouring N) and η = 0, with Vzz in 10²¹ V/m².", "No quadrupole coupling is given as a value, since the f shell isn't half full, and this calculation can't be relied on for which of its orbitals are filled.", "No hyperfine field is given, since in our tests at Eu and Gd its contact part was 3 to 8 times the whole measured field."]}, "run_times": {"this_property": ["r²SCAN single point with electric field gradients, 2 runs (6 atoms, spin-polarised): 40 s (1,568 k-points) and 51 s (3,388 k-points) on 16 vCPUs (Intel Xeon)."]}}